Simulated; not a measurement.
{"formula": "YInF6", "space_group": "Fm-3m", "property": "point defect", "of": {"defect": "Mg on In's site"}, "method": {"name": "DD-RSH-CAM supercell at one k-point, with the atoms held where r²SCAN left them after a search in PBEsol, and corrected for its size", "program": "VASP 6.6.1, with our DFT code for the band gap and the permittivities, and pydefect 0.10.1 for the correction", "known_error": "Four deep acceptors' levels were 0.4 to 1.2 eV deeper than measured."}, "notes": ["Only the nearest neighbours are listed, so longer bonds may be left out.", "In our tests on seven alkali halides, DD-RSH-CAM's gap was within 0.45 eV of the measured one in five, and 0.8 and 1.3 eV too wide in the two fluorides. So this gap may be too wide, and levels may lie nearer one edge or both than is given.", "The remaining notes are on the crystal's structure and ground state.", "The gap of a halide in r²SCAN is typically 25 to 35% too narrow, by our tests."], "caution": "Some of these results are doubtful; see the notes after them.", "values": {"host_band_gap_eV": 13.28, "stable_charges": [0, -1], "further_charges_may_be_stable": true, "transition_levels": [{"charges": "0/-1", "above_valence_band_eV": 5.02, "below_conduction_band_eV": 8.26}]}, "structure": {"cell": {"a": 8.488}, "sites": [["Y", "4a", 0, 0, 0], ["In", "4b", 0.5, 0.5, 0.5], ["F", "24e", 0.2558, 0, 0]], "relaxed_in": "r²SCAN", "starting_structure": "a calculated one from the Alexandria database"}, "ground_state": {"method": "r²SCAN", "program": "our DFT code", "energy_above_hull_meV_per_atom": 53, "magnetic_order": "none"}, "notes_on_the_results": {"notes": ["Charges from +3 to −1 were calculated, in a supercell of 48 atoms whose images lie 10.4 Å apart. There, at one mean-value k-point, away from Γ, VASP relaxed 18 defect structures with PBEsol, and then, with r²SCAN, the best at each charge that the defect held. A relaxation stops, often at its first step in the second functional, once it is predicted to gain under 4 meV more in the first or 8 meV in the second, and that gain is counted. One that runs out of steps may have up to 50 meV left. The size correction (after Kumagai and Oba) uses a static permittivity of 5.5.", "VASP then ran DD-RSH-CAM on three of the defect's structures and on the perfect cell, with the atoms held. Those are the states that were stable in r²SCAN or might become so, and the hybrid hasn't tested any other charge. The valence-band top is the perfect cell's highest level, moved by r²SCAN's step from its k-point to the true top, and the gap of 13.3 eV is DD-RSH-CAM's by our DFT code. DD-RSH-CAM's share of exact exchange falls from 100% at short range to 52% at long range, which is the inverse of the crystal's electronic permittivity, and is half way between at 0.4 Å.", "As the Fermi level rises through the gap, the defect's charge goes from 0 to −1. (0/−1) lies 5.02 eV above the valence-band top and 8.26 eV below the conduction-band bottom. No positive state was found to be stable in the gap (but no starting structure put a second hole into the first one's distortion).", "Counting from the valence-band top, the study from r²SCAN's energies, in HSE06's gap of 8.3 eV, has (0/−1) at 3.17 eV. That puts (0/−1) 5.13 eV below HSE06's conduction-band bottom. That study's energy at a charge of 0 isn't plain r²SCAN's, whose self-interaction tends to spread a carrier. The trapped hole's energy is taken from its orbital, as calculated in the same structure without that carrier.", "At a charge of −1, it has 6 F at 1.99 to 2.02 Å, where In had 6 F at 2.07 Å. At a charge of 0, with one unpaired electron and 96% of the atoms' spin on one F, it has 6 F at 1.88 to 2.10 Å, where In had 6 F at 2.07 Å.", "At a charge of 0, DD-RSH-CAM leaves a force of 0.8 eV/Å, net of any in the perfect cell, on an atom, so that state might gain up to some tenths of an eV by relaxing. With self-interaction taken out, the study in r²SCAN traps a hole 3.17 eV from the valence-band top, at a charge of 0. Methods can differ by half an eV or more on such a carrier, even on one structure."]}, "run_times": {"this_property": ["Our DFT code, r²SCAN DFPT permittivity and Born charges with their ground state (8 atoms, 4×4×4 k-mesh, further k-points of its own for the field's response): 16 s on 4 vCPUs (AMD EPYC).", "Our DFT code, RPA@r²SCAN dielectric matrix at one q-point with its ground state (8 atoms, 4 k-points, 638 empty bands, 150 eV screening cutoff): 6 s on 16 vCPUs (Intel Xeon).", "Our DFT code, DD-RSH-CAM single point (8 atoms, 3×3×3 k-mesh): 10 s on 16 vCPUs (Intel Xeon).", "Our DFT code, r²SCAN single point (8 atoms, 4×4×4 k-mesh): 7 s on 4 vCPUs (Intel Xeon).", "Our DFT code, HSE06 single point (8 atoms, 3×3×3 k-mesh): 4 s on 16 vCPUs (AMD EPYC).", "Our DFT code, r²SCAN single point with band energies (8 atoms, 5×5×5 k-mesh, bands at 4 k-points): 8 s on 4 vCPUs (Intel Xeon).", "Our DFT code, r²SCAN DFPT Γ-point phonons, permittivity and Born charges with their ground state (8 atoms, 4×4×4 k-mesh, further k-points of its own for the field's response): 26 s on 4 vCPUs (AMD EPYC).", "pydefect, finite-size charge corrections, 29 runs: 1 to 3 s each on 4 vCPUs, summing to 55 s.", "Its runs, timed or not, include those on the perfect crystal, and the semilocal search for the defect's structures."]}}